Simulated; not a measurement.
{"host": "amorphous TaN", "what": "The cells of an amorphous conductor, as hosts for diffusing guests.", "lab_check": "Only four hosts' densities were compared with measured ones, and with no pass mark. The main method's was 3% under that of Ta–Si–N (from Pokela et al.'s atomic density, 1991), 7% over that of Ni–P (Ogi et al., 2002), 0.2% under that of CuZr (as quoted in arXiv:2508.11989), and 3% under that of Pd₄Si (as quoted by Rodríguez et al., 2022).", "method": "Plane-wave PAW r²SCAN, with a Gaussian smearing of 0.1 eV. The lattices and values are on a shifted 2×2×2 mesh, and the atoms were last relaxed at the one k-point (¼, ¼, ¼). PBEsol's and RPBE's densities only scale those cells to the same pressure. The states at the Fermi level are a mean over 0.5 eV, of both spins. Neighbours lie within 0.45 Å of the sum of the two covalent radii.", "cells": "3 periodic cells with no surface, chosen from four or five for a low energy and no strong Bragg peak, though so small a cell can be partly ordered or demixed. Learned potentials quenched them from the melt (NEP89, under 1 GPa, at about 600 K/ps; PET-MAD-S 1.6 at about 300 K/ps), with springs to keep hot anions from pairing. The learned PET-MAD-S 1.6 annealed each briefly and kept whichever of 430 or more local disturbances, swaps of unlike atoms among them, lowered it, and r²SCAN relaxed it to about zero stress. Such a glass can still settle further, and a deposited film can be more porous, less pure or crystalline.", "atoms_in_a_cell": {"N": 56, "Ta": 56}, "in_r²SCAN_without_spin": {"density_g_cm3": 13.41, "one_cell's_rough_bulk_modulus_GPa": 250, "states_at_the_Fermi_level_per_eV_and_atom": 0.26, "mean_Bader_charges_e": {"N": -1.7, "Ta": 1.7}}, "density_g_cm3": {"r²SCAN": 13.41, "PBEsol": 13.59, "RPBE": 13.02}, "neighbours_in_r²SCAN": {"Ta around N": {"count": 4.9, "mean_Å": 2.18}, "N around Ta": {"count": 4.9, "mean_Å": 2.18}, "Ta around Ta": {"count": 10.2, "mean_Å": 3.17}}, "cells_in_r²SCAN_Å": [{"lattice": [[10.839, -0.212, 0.128], [-0.217, 11.026, 0.014], [0.14, 0.019, 11.306]], "atoms": "N 3.99 10.42 3.82; N 1.12 8.68 6.21; N 4.03 2.46 3.44; N 7.33 10.60 11.18; N 3.06 2.95 11.31; N 2.67 4.12 5.42; N 4.22 8.00 8.82; N 4.32 10.66 0.23; N 10.00 7.28 1.03; N 5.47 2.12 1.29; N 7.70 4.29 10.95; N 5.93 1.41 5.49; N 1.20 1.71 7.62; N 5.41 6.47 6.48; N 7.06 4.74 3.32; N 6.97 8.58 8.98; N 10.21 0.76 2.42; N 9.63 7.33 9.64; N 2.87 10.50 9.28; N 8.01 1.91 0.66; N 1.24 6.32 10.57; N 2.63 8.06 2.73; N 2.22 0.78 1.51; N 4.82 1.63 9.59; N 10.53 6.07 7.19; N 4.39 3.01 7.56; N 10.26 0.86 5.34; N 10.92 1.78 11.36; N 3.75 6.97 11.12; N 5.11 4.98 1.31; N 6.60 9.69 6.13; N 8.17 2.40 6.39; N 8.92 8.24 7.01; N 1.22 2.61 3.53; N 5.52 4.34 5.43; N 6.93 7.53 0.42; N 7.58 1.74 9.25; N 7.72 5.05 7.30; N 8.94 6.13 5.00; N 4.68 5.29 9.33; N 10.27 10.36 7.62; N 7.00 7.63 3.79; N 4.56 6.32 3.50; N 2.23 4.80 1.88; N 2.01 6.53 5.03; N 10.25 10.03 10.53; N 1.88 4.49 8.78; N 7.81 1.56 3.50; N 10.00 3.48 8.16; N 10.45 3.72 2.21; N 9.82 8.36 3.90; N 1.58 9.26 0.63; N 1.25 10.29 3.98; N 4.01 8.49 5.97; N 0.13 6.33 3.05; N 2.94 1.12 5.78; Ta 3.44 6.48 1.74; Ta 5.82 9.31 0.85; Ta 8.60 6.12 11.19; Ta 8.11 6.79 8.24; Ta 3.97 3.44 1.67; Ta 10.73 5.32 9.27; Ta 9.51 4.33 6.19; Ta 8.39 8.97 10.47; Ta 8.48 8.21 2.20; Ta 5.77 1.13 3.21; Ta 8.14 3.76 9.05; Ta 3.63 3.52 9.44; Ta 1.19 4.74 3.84; Ta 0.80 10.95 9.02; Ta 0.65 2.76 9.37; Ta 2.76 9.04 7.71; Ta 9.19 0.80 10.41; Ta 0.52 8.24 10.60; Ta 8.17 8.48 5.19; Ta 2.49 8.70 4.70; Ta 6.98 5.84 5.24; Ta 9.43 3.44 0.39; Ta 1.08 2.62 5.65; Ta 3.37 1.05 7.91; Ta 10.06 10.35 3.88; Ta 5.80 9.35 3.50; Ta 8.17 9.95 7.81; Ta 7.15 3.12 4.76; Ta 3.92 5.87 5.25; Ta 1.05 10.85 6.10; Ta 1.20 2.77 1.43; Ta 0.39 5.73 1.04; Ta 4.23 2.75 5.45; Ta 3.17 9.94 1.95; Ta 10.70 8.22 7.92; Ta 5.67 4.71 7.63; Ta 9.75 1.42 7.42; Ta 4.52 10.65 5.86; Ta 1.50 5.23 6.82; Ta 6.87 3.73 1.46; Ta 0.12 10.95 0.82; Ta 8.22 0.13 1.88; Ta 9.86 2.31 3.72; Ta 0.01 7.07 5.05; Ta 6.34 1.17 10.96; Ta 2.55 1.05 3.65; Ta 6.23 1.82 7.72; Ta 0.59 8.30 2.33; Ta 3.50 9.00 10.61; Ta 7.87 0.40 5.41; Ta 2.84 6.37 9.33; Ta 9.09 4.99 3.16; Ta 3.22 0.91 10.90; Ta 5.63 8.27 7.29; Ta 6.28 6.47 2.24; Ta 5.66 7.09 10.00"}, {"lattice": [[11.174, 0.145, -0.016], [0.147, 11.245, 0.08], [-0.019, 0.075, 10.775]], "atoms": "N 4.55 11.27 8.41; N 7.53 1.49 0.15; N 10.82 2.00 9.18; N 10.84 5.55 2.45; N 2.24 7.75 4.08; N 7.22 1.06 8.43; N 7.06 2.64 6.18; N 0.85 4.01 6.21; N 0.92 9.54 9.91; N 1.21 1.39 5.75; N 2.30 0.29 2.57; N 2.31 1.98 0.13; N 0.46 9.55 7.09; N 3.99 1.71 5.52; N 8.81 4.12 4.30; N 2.03 3.68 8.76; N 3.41 10.25 4.68; N 9.58 7.66 1.45; N 4.89 1.98 10.61; N 5.35 0.11 1.94; N 7.93 0.87 2.71; N 0.61 9.00 2.04; N 9.54 3.88 7.24; N 9.57 11.05 10.32; N 10.66 6.07 9.03; N 10.60 1.77 1.60; N 5.77 2.51 3.65; N 5.73 7.73 10.30; N 5.09 7.87 4.38; N 3.58 4.56 6.22; N 1.80 0.49 8.40; N 6.80 10.00 7.19; N 8.60 8.39 4.67; N 7.85 3.69 1.88; N 9.30 1.43 5.11; N 9.99 3.93 0.10; N 5.48 7.80 7.35; N 6.09 11.16 5.00; N 5.12 5.08 4.15; N 3.00 9.94 0.64; N 4.99 2.71 7.90; N 2.51 4.96 3.77; N 3.34 9.50 7.19; N 6.74 6.40 2.02; N 8.09 6.14 10.18; N 0.47 2.90 3.67; N 10.67 10.24 4.45; N 5.34 4.81 9.95; N 3.83 5.32 1.61; N 1.55 6.41 7.60; N 3.83 8.01 1.72; N 9.58 11.25 7.49; N 6.86 10.02 10.38; N 7.22 6.31 5.23; N 11.24 6.78 5.19; N 7.34 9.19 2.21; Ta 9.61 9.14 3.01; Ta 7.05 4.80 3.45; Ta 7.65 7.95 0.48; Ta 6.56 2.73 9.48; Ta 3.01 10.14 9.41; Ta 5.62 9.28 8.88; Ta 4.13 6.60 10.78; Ta 5.74 0.86 7.00; Ta 1.64 2.13 2.28; Ta 3.32 7.53 7.89; Ta 9.96 3.74 2.24; Ta 0.49 7.18 3.14; Ta 1.81 7.99 0.44; Ta 5.20 9.50 0.93; Ta 10.35 6.13 0.36; Ta 4.14 3.72 2.94; Ta 10.40 3.28 5.18; Ta 2.90 0.24 6.53; Ta 5.23 3.45 5.54; Ta 1.98 9.05 5.74; Ta 8.66 1.93 7.26; Ta 10.31 8.54 5.91; Ta 3.82 3.60 0.31; Ta 2.34 3.08 5.03; Ta 9.45 1.88 10.67; Ta 7.53 8.10 6.52; Ta 8.91 4.44 9.14; Ta 8.01 10.79 1.11; Ta 0.39 8.00 8.54; Ta 10.35 9.18 0.28; Ta 1.68 5.10 1.70; Ta 7.70 4.74 6.44; Ta 9.34 6.16 4.53; Ta 11.16 11.21 8.84; Ta 5.04 6.25 5.92; Ta 6.31 2.14 1.58; Ta 10.81 5.64 6.95; Ta 9.82 0.74 3.18; Ta 3.42 1.72 9.03; Ta 2.55 9.47 2.70; Ta 3.63 0.57 0.89; Ta 5.12 9.49 5.87; Ta 6.30 6.33 8.71; Ta 8.97 7.44 8.66; Ta 3.83 6.60 3.28; Ta 4.04 4.48 8.27; Ta 0.80 3.23 10.40; Ta 0.93 2.35 7.59; Ta 6.84 4.91 0.59; Ta 8.26 10.26 8.72; Ta 4.20 0.64 3.71; Ta 2.14 6.08 5.57; Ta 7.21 1.31 4.54; Ta 6.94 7.71 3.56; Ta 10.88 0.21 5.92; Ta 1.64 5.66 9.57"}, {"lattice": [[10.984, 0.118, -0.186], [0.119, 11.182, 0.087], [-0.188, 0.086, 11.011]], "atoms": "N 9.27 3.40 3.93; N 1.48 2.22 2.16; N 6.04 11.07 9.81; N 0.51 9.54 7.53; N 8.28 5.47 7.00; N 9.78 8.73 5.25; N 9.71 7.23 8.06; N 0.86 6.99 6.36; N 5.94 0.60 3.60; N 0.54 5.09 2.75; N 5.12 11.27 6.65; N 2.86 3.56 10.88; N 0.17 1.15 4.61; N 6.59 3.55 3.73; N 8.20 4.99 9.69; N 9.54 6.24 0.80; N 8.87 0.83 2.91; N 5.63 1.33 0.92; N 8.43 10.05 0.37; N 5.15 9.10 4.68; N 5.69 3.98 10.70; N 1.39 7.65 3.43; N 2.74 2.54 4.68; N 8.07 4.11 1.44; N 0.47 4.31 5.57; N 1.27 2.24 6.99; N 6.69 6.50 4.93; N 5.72 9.79 1.56; N -0.09 3.97 10.59; N 4.42 3.74 2.41; N 4.46 2.24 8.35; N 0.64 5.31 8.53; N 3.04 11.16 1.90; N 5.76 6.40 7.77; N 2.72 7.08 8.90; N 8.95 10.48 8.69; N 4.27 6.51 2.39; N 2.71 11.05 7.65; N 4.27 8.65 7.38; N 6.31 3.99 6.70; N 6.67 7.76 10.55; N 0.28 7.46 10.47; N 8.01 2.16 9.85; N 7.02 6.90 2.07; N 1.51 9.72 0.20; N 10.56 8.80 1.48; N 3.02 5.77 4.99; N 3.60 9.40 9.95; N 2.61 9.74 4.05; N 10.13 1.50 0.61; N 0.81 1.24 9.64; N 9.67 2.08 7.71; N 3.53 4.90 7.45; N 2.21 5.81 0.57; N 8.28 9.46 3.09; N 9.54 6.04 4.60; Ta 9.67 10.73 4.61; Ta 5.99 7.99 6.31; Ta 3.50 2.10 1.38; Ta 4.93 5.41 5.88; Ta 10.28 2.73 5.73; Ta 8.34 7.70 4.28; Ta 0.22 3.21 8.62; Ta 9.89 10.73 1.68; Ta 5.31 7.83 1.30; Ta 10.44 2.18 2.67; Ta 9.78 0.99 9.62; Ta 4.52 11.02 0.22; Ta 8.94 9.01 7.12; Ta 3.00 7.10 6.82; Ta 4.61 10.47 8.52; Ta 10.25 5.58 6.68; Ta 2.35 3.89 6.08; Ta 6.09 1.98 9.86; Ta 7.28 9.53 9.65; Ta 8.16 3.59 7.97; Ta 1.18 0.56 0.67; Ta 7.17 11.13 2.05; Ta 3.55 7.66 3.90; Ta 2.33 8.01 10.79; Ta 1.25 4.03 1.15; Ta 4.73 2.41 4.05; Ta 2.80 1.96 9.52; Ta 10.27 9.42 10.32; Ta 5.91 5.45 3.22; Ta 6.30 3.11 1.62; Ta 7.91 4.63 5.16; Ta 7.06 5.62 0.24; Ta 9.24 3.42 -0.02; Ta 3.52 9.95 5.88; Ta 0.54 6.84 1.54; Ta 10.10 5.94 9.79; Ta 1.56 9.33 2.26; Ta 2.56 4.98 9.35; Ta 0.93 8.82 5.32; Ta 0.70 7.72 8.39; Ta 8.58 8.07 1.30; Ta 3.29 1.43 6.39; Ta 7.66 1.87 4.16; Ta 6.57 10.63 5.44; Ta 4.78 7.58 9.31; Ta 5.32 4.57 8.70; Ta 1.65 10.34 9.25; Ta 1.05 5.97 4.55; Ta 9.42 5.16 2.63; Ta 0.76 0.13 6.43; Ta 2.08 0.86 3.72; Ta 8.49 0.66 6.89; Ta 5.95 2.04 6.87; Ta 4.57 10.40 3.17; Ta 4.23 5.07 0.80; Ta 7.65 6.70 8.49"}], "run_times": ["r²SCAN relaxations of a host's cell, and its pressures in PBEsol and RPBE, in the DFT code, 3 runs (112 atoms): 42 to 55 s each on one H200.", "r²SCAN relaxations of a host's cell, and its pressures in PBEsol and RPBE, in the DFT code (112 atoms): 61 s on one H100.", "a search for open vacancies on the learned potential PET-MAD-S 1.6, 3 runs (112 atoms): 1,779 to 2,786 s each on 8 vCPUs (AMD EPYC, Intel Xeon).", "a search for paths on the learned potential PET-MAD-S 1.6, 3 runs (111 atoms): 2,395 to 2,427 s each on 4 vCPUs (AMD EPYC).", "r²SCAN relaxations and elastic bands in the DFT code, for a hop into a vacancy, 12 runs (111 atoms): 38 to 79 s each on one H200.", "searches for lower electronic states, and single points in r²SCAN, PBEsol and RPBE, in the DFT code, 2 runs (112 atoms): 44 s each on one H100.", "searches for lower electronic states, and single points in r²SCAN, PBEsol and RPBE, in the DFT code (112 atoms): 43 s on one H200.", "r²SCAN relaxations at two volumes in the DFT code (112 atoms): 16 s on one H200."]}